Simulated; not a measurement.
{"formula": "SrCaMgAsP", "space_group": "Cmc2_1", "property": "relaxed structure and formation energy", "method": {"name": "r²SCAN+rVV10", "program": "dft", "known_error": "On compounds with a large volume per atom in our tests, it missed measured formation enthalpies by 0.06 eV per atom and volumes by 1.7% on average. Its competing phases and elements may have used any of our builds. Put on one zero, their energies agreed within 0.13 meV per atom in nine of ten, but about one magnetic run in fifty ended in another state."}, "notes": ["A learned potential took the relaxation's first steps, and DFT finished it. No distortion of lower symmetry was looked for, except any that an order of spins or orbitals brings, so the crystal may be unstable against one.", "The hull is built from a list of measured and predicted phases of these elements, in the same method. Most of those were relaxed by a learned potential and then loosely by DFT, which in a few left the potential's cell as it was.", "Our list of phases has no other structure of this formula, so none was compared.", "The gap in r²SCAN+rVV10 is typically 20 to 30% too narrow, by our tests."], "values": {"formation_energy_eV_per_atom": -1.288, "energy_above_hull_meV_per_atom": 1, "cohesive_energy_eV_per_atom": 3.8, "band_gap_eV": 1.47, "gap_is_direct": false, "least_direct_gap_eV": 1.66, "density_g_per_cm3": 3.34, "volume_Å3_per_atom": 25.65, "magnetic_order": "none", "dimensions_of_bonding": 3, "is_polar": true, "nearest_neighbours_Å": {"Mg–P": 2.55, "Mg–As": 2.72, "Ca–P": 2.86, "Sr–P": 3.08}, "neighbours": {"Sr": "3 P (2 at 3.08 and 1 at 3.10 Å) and 2 As at 3.23 Å [SrP₃As₂ square pyramid]", "Ca": "1 P at 2.86 Å and 4 As (2 at 3.03 and 2 at 3.04 Å) [CaPAs₄ square pyramid]", "Mg": "2 P at 2.55 Å and 2 As at 2.72 and 2.75 Å [MgP₂As₂ tetrahedron, angles 97 to 115°]", "As": "2 Mg at 2.72 and 2.75 Å (123° apart), 4 Ca (2 at 3.03 and 2 at 3.04 Å) and 2 Sr at 3.23 Å", "P": "2 Mg at 2.55 Å (115° apart), 1 Ca at 2.86 Å and 3 Sr (2 at 3.08 and 1 at 3.10 Å)"}, "shortest_distances_of_other_pairs_Å": {"Ca–Mg": 3.25, "Sr–Mg": 3.54, "Sr–Ca": 3.7, "Ca–Ca": 3.74}, "lowest_mixture_of_other_formulas": [{"formula": "SrCaMgAs2", "space_group": "Cmc2_1", "share_of_atoms": 0.5, "formation_energy_eV_per_atom": -1.303, "structure_is_by_analogy": true}, {"formula": "SrCaMgP2", "space_group": "Cmc2_1", "share_of_atoms": 0.5, "formation_energy_eV_per_atom": -1.274, "structure_is_from": "OQMD"}], "energy_above_that_mixture_meV_per_atom": 1}, "structure": {"cell": {"a": 4.305, "b": 16.632, "c": 7.163}, "sites": [["Sr", "4a", 0, 0.2038, 0], ["Ca", "4a", 0, 0.0328, 0.3295], ["Mg", "4a", 0, 0.4041, 0.1667], ["As", "4a", 0, 0.4405, 0.5368], ["P", "4a", 0, 0.168, 0.5753]], "relaxed_in": "r²SCAN+rVV10", "before_relaxation": {"source": "a calculated one from the Open Quantum Materials Database", "space_group": "Cmc2_1", "cell": {"a": 4.324, "b": 16.675, "c": 7.271}, "sites": [["Sr", "4a", 0, 0.205, 0], ["Ca", "4a", 0, 0.0337, 0.339], ["Mg", "4a", 0, 0.4045, 0.1758], ["As", "4a", 0, 0.4397, 0.5456], ["P", "4a", 0, 0.1679, 0.5845]]}}, "notes_on_the_results": {"notes": ["Through its 2 As and 3 P, Sr shares edges with 2 Sr, 2 Ca and 3 Mg, and corners with 4 Sr (Sr–P–Sr 92°), 7 Ca and 4 Mg. Through its 4 As and 1 P, Ca shares edges with 2 Sr, 4 Ca and 4 Mg, and corners with 7 Sr, 4 Ca (Ca–As–Ca 140°) and 2 Mg. Through its 2 As and 2 P, Mg shares edges with 3 Sr and 4 Ca, and corners with 4 Sr, 2 Ca and 4 Mg (Mg–P/As–Mg 115 to 123°).", "The formation energy is relative to fcc Sr (ferromagnetic in r²SCAN+rVV10, unlike the real metal; the moments lower that metal by about 8 meV per Sr atom), fcc Ca, hcp Mg, grey As and black P (measured enthalpies usually start from red P or else from white P, which lies higher).", "No moments survive from a start with parallel spins.", "The band gap is indirect, from Γ to the zone-boundary point k = (0, 1, 0). The least direct gap lies at the zone-boundary point k = (0, 1, 0). Here k is in the reciprocal axes of the conventional cell."]}, "run_times": {"relaxation_and_ground_state": ["The learned potential PET-MAD, first guess at the structure, which DFT may not use (10 atoms): 12 s on 4 vCPUs (AMD EPYC).", "r²SCAN+rVV10 single point, 2 runs (10 atoms): 18 s (40 k-points, spin-polarised) and 27 s (162 k-points) on 4 vCPUs (AMD EPYC).", "r²SCAN+rVV10 relaxation (10 atoms, 40 k-points, 5 steps): 27 s on 4 vCPUs (AMD EPYC).", "r²SCAN+rVV10 single point with band energies (10 atoms, 48 k-points, bands at 67 k-points): 12 s on 16 vCPUs (AMD EPYC).", "r²SCAN+rVV10 single point with band energies (10 atoms, 48 k-points, bands at 8 k-points): 16 s on 4 vCPUs (AMD EPYC).", "Together these used 9.9 vCPU-minutes."]}}